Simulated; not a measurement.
{"formula": "Rb2NaPaSe4", "space_group": "P2/m", "property": "effective masses", "method": {"name": "r²SCAN+rVV10 without spin–orbit coupling or phonons, as the bare bands' conductivity masses, averaged over each edge's carriers at 300 K", "program": "The DFT code and BoltzTraP2 26.3.1"}, "notes": ["A carrier's mass is the harmonic mean over directions.", "The distance to the next band is the least at one k-point, among the states within 0.1 eV of the edge.", "Values are capped at 50 mₑ. A heavier mass is only rough, and the interpolation's noise can make it far too light.", "In reality an actinide's 5f bands are much changed by spin–orbit coupling and by correlation, which are left out, so the figures for any edge that is made of them are only a rough guide.", "Coordinates of k are in the reciprocal axes of the conventional cell.", "The remaining notes are on the crystal's structure and ground state.", "Few compounds of Pa have been made, so a missing competing phase is likelier than usual.", "The gap in r²SCAN+rVV10 is typically 20 to 30% too narrow, by our tests.", "With spin–orbit coupling a gap in r²SCAN+rVV10 is usually too narrow, so it needn't be nearer the real one than the gap without."], "caution": "Some of these results are doubtful; see the notes after them.", "structure": {"cell": {"a": 7.352, "b": 4.318, "c": 8.166, "beta": 107.24}, "sites": [["Rb", "1a", 0, 0, 0], ["Rb", "1e", 0.5, 0.5, 0], ["Na", "1f", 0, 0.5, 0.5], ["Pa", "1g", 0.5, 0, 0.5], ["Se", "2m", 0.264, 0, 0.6967], ["Se", "2n", 0.2855, 0.5, 0.3057]], "relaxed_in": "r²SCAN+rVV10", "starting_structure": "a calculated one from the Alexandria database"}, "values": {"electron_mass_mₑ": 8.9, "electron_masses_by_direction_mₑ": {"along b": 3.1, "at 2° from [101]": "over 50", "at 5° from [10−1]": "over 50"}, "electron_density_of_states_mass_mₑ": 16, "effective_density_of_conduction_states_at_300_K_per_cm3": 1.6e+21, "conduction_bottom_at": "zone-boundary point k = (0.5, 0.5, 0)", "distance_to_the_next_conduction_band_eV": 0.01, "hole_mass_mₑ": 2.0, "hole_masses_by_direction_mₑ": {"at 3° from the normal to the ab plane": 1.4, "along b": 1.8, "at 3° from a": 5.1}, "hole_density_of_states_mass_mₑ": 3.0, "effective_density_of_valence_states_at_300_K_per_cm3": 1.3e+20, "valence_top_at": "zone-boundary point k = (0.5, 0, −0.5)", "distance_to_the_next_valence_band_eV": 0.16}, "ground_state": {"method": "r²SCAN+rVV10", "program": "dft", "energy_above_hull_meV_per_atom": 19, "magnetic_order": "none"}, "notes_on_the_results": {"notes": ["Electrons, whose edge lies at the zone-boundary point k = (0.5, 0.5, 0): 3.12 mₑ along b, 70 at 2° from [101] and 740 at 5° from [10−1], with a harmonic mean of 8.91. Their density-of-states mass, with all bands and valleys, is 16.3 mₑ. At the edge's own wavevector, the next band lies 0.01 eV higher. Among the states within 0.1 eV of the edge, that vertical distance is no smaller."], "on_the_method": {"known_error": "We have no test on bands as narrow as its electrons', whose masses depend strongly on the functional, and whose real carriers often hop as small polarons."}}, "run_times": {"this_property": ["r²SCAN+rVV10 single point with band energies, 2 runs (8 atoms, 36 k-points): 7 s (bands at 2 k-points) and 30 s (bands at 64 k-points) on 4 vCPUs (Intel Xeon).", "r²SCAN+rVV10 single point with band energies, 4 runs (8 atoms, 36 k-points): from 9 s (bands at 264 k-points) to 18 s (bands at 298 k-points) on 16 vCPUs (Intel Xeon), summing to 50 s.", "BoltzTraP2, band interpolation and Boltzmann transport (8 atoms, 7 bands, 586 irreducible k-points): 7 s on 4 vCPUs (Intel Xeon).", "Together these used 16 vCPU-minutes."]}}